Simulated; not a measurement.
{"formula": "CuGaCr4Se8", "space_group": "F-43m", "property": "magnetocrystalline anisotropy and orbital moments", "method": {"name": "r²SCAN with spin–orbit coupling, by second variation with a local stand-in for r²SCAN's exchange–correlation kernel in the spins' response", "program": "dft", "known_error": "We haven't tested its orbital moments against measurements."}, "notes": ["Orbital moments are means over a site's atoms, within atomic spheres, in second variation, and positive where parallel to the atom's spin.", "The finest k-mesh has 125 points, with 160 empty bands and a smearing of 0.1 eV.", "An element's sites are numbered as they come in the structure.", "The remaining notes are on the crystal's structure and ground state.", "r²SCAN can give a metal moments that are too large, or that the real one lacks, and can choose the wrong order."], "caution": "The crystal's structure or ground state is in some doubt; see the notes after the results.", "structure": {"cell": {"a": 10.495}, "sites": [["Cu", "4a", 0, 0, 0], ["Ga", "4c", 0.25, 0.25, 0.25], ["Cr", "16e", 0.629, 0.629, 0.629], ["Se", "16e", 0.3839, 0.3839, 0.3839], ["Se", "16e", 0.8672, 0.8672, 0.8672]], "relaxed_in": "r²SCAN", "starting_structure": "a calculated one from the Materials Project"}, "values": {"anisotropy_constant_MJ_per_m3": null, "spin_magnetisation_T": 0.48, "orbital_moments_μB": {"spins along a": {"Cu": 0.006, "Cr": -0.004, "Se2": 0.004}}}, "ground_state": {"method": "r²SCAN", "program": "dft", "energy_above_hull_meV_per_atom": 0, "magnetic_order": "ferromagnetic", "kind_of_order_is_decided_in_this_method": false}, "notes_on_the_results": {"notes": ["Spin–orbit coupling is added to the collinear state by second variation. In r²SCAN the spin moments within atomic spheres are Cu −0.09, Ga 0.03, Cr 2.91, Se1 −0.06, Se2 −0.11 μB.", "The crystal and its order are cubic, so to second order in the coupling no direction is favoured. The fourth-order constant that is left isn't calculated. In a metal it is usually some hundredths of a MJ/m³, but can be much more where an atom has a large orbital moment.", "The remaining notes are on the crystal's structure and ground state.", "The magnetic order is undecided, since the lowest states are too close to rank with confidence.", "The gap depends on the order: in r²SCAN and on the same k-points, another state, with opposed spins and no net moment, has a gap of 0.59 eV.", "The ground state's bands, in r²SCAN, touch or overlap only slightly, and that functional can close a real gap."]}, "run_times": {"this_property": ["r²SCAN single point with force-theorem magnetic anisotropy (14 atoms, 5×5×5 k-mesh, spin-polarised): 2.4 min on 4 vCPUs (AMD EPYC)."]}}